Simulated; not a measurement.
{"formula": "RbCoPu2S4", "space_group": "Cmcm", "property": "band gap", "method": {"name": "HSE06, without phonons or spin–orbit coupling", "program": "dft", "known_error": "We have no test on such magnets, and in our tests on four magnetic dioxides of actinides HSE06 missed the measured gap by 0.3 eV on average."}, "notes": ["Whether the gap is direct is judged in the zone of the magnetic cell, which is twice as large as the crystal's primitive cell and folds its bands.", "HSE06 can open a false gap in a magnetic chalcogenide, pnictide or intermetallic compound of V, Cr, Fe, Co or Ni that is really a metal, or make a real gap far too wide: in one of our tests three times the measured one.", "HSE06 with spin–orbit coupling isn't set up here for magnets.", "Spin–orbit coupling, which is left out, splits a partly filled f shell, and may change this gap markedly.", "The remaining notes are on the crystal's structure and ground state.", "A partly filled 5f shell has several states in r²SCAN, and a calculation can end in one that is up to 0.1 eV per atom above the lowest, with another gap and another ranking of the magnetic orders. In our tests, r²SCAN's volumes for metals with moments on plutonium ran from 6% too small to 10% too large.", "The ground state's moments on plutonium are the spins alone, without the orbital moments that spin–orbit coupling brings. The real moments on plutonium, and their order, may be quite different, and in many such metals they vanish.", "DFT can miss strong correlation in the 5f bands of plutonium, so the real states at the Fermi level may be quite different.", "Without a U, r²SCAN can turn an insulating sulfide or selenide with moments into a metal, as r²SCAN did GaV₄S₈ in our tests, though most such metals had no gap in HSE06 either.", "r²SCAN can give a metal moments that are too large, or that the real one lacks, and can choose the wrong order.", "r²SCAN puts the magnetic metals Cr, Fe and Co too low in energy beside many of their compounds, so this crystal's energy above the hull may be too high."], "values": {"band_gap_eV": 0.7, "gap_type": "direct", "least_direct_gap_eV": 0.7, "band_gap_with_spin_orbit_eV": null}, "structure": {"cell": {"a": 4.041, "b": 14.138, "c": 13.696}, "sites": [["Rb", "4c", 0, 0.1087, 0.25], ["Co", "4c", 0, 0.8435, 0.25], ["Pu", "8f", 0, 0.3664, 0.0566], ["S", "4a", 0, 0, 0], ["S", "4c", 0, 0.4243, 0.25], ["S", "8f", 0, 0.2558, 0.6137]], "relaxed_in": "r²SCAN", "starting_structure": "a calculated one from the Alexandria database"}, "ground_state": {"method": "r²SCAN", "program": "dft", "energy_above_hull_meV_per_atom": 13, "band_gap_eV": 0.0, "band_gap_with_spin_orbit_eV": 0.0, "magnetic_order": "antiferromagnetic"}, "notes_on_the_results": {"notes": ["The structure was relaxed as a metal's, since r²SCAN leaves it no gap."]}, "run_times": {"this_property": ["HSE06 single point with band energies, 3 runs (32 atoms, 12 k-points, spin-polarised): from 33 min (bands at 5 k-points) to 48 min (bands at 4 k-points) on 32 vCPUs (Intel Xeon), summing to 2.1 h.", "PBEsol+U single point, 2 runs (32 atoms, 4 k-points, spin-polarised): 50 to 93 s each on 4 vCPUs (Intel Xeon).", "PBEsol+U search for the lowest filling of the orbitals (32 atoms, 4 k-points, spin-polarised, light settings): 6.9 min on 4 vCPUs (Intel Xeon).", "Together these used 67 vCPU-hours."]}}